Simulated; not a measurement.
{"material": "MoSi₂N₄ on GeSe", "family": "stacked monolayers of unlike semiconductors", "design": {"first": "GeSe", "second": "MoSi2N4"}, "what": "The band offsets of one monolayer on another. The barrier for an electron is the second sheet's conduction edge less the first's, and for a hole the first's valence edge less the second's. Where a sheet's two faces are of different elements, the one named last faces the other sheet. A polar sheet's free structure may be given either way up. No sheet's stability was tested. Structures are Cartesian, in Å.", "method": "Each free sheet is relaxed in r²SCAN+rVV10 within its structure type, after a rough relaxation in PBEsol. Its band edges against the vacuum are HSE06's, with r²SCAN's shift by spin–orbit coupling. A slightly strained common cell, relaxed in r²SCAN+rVV10, adds the dipole that joining makes. It stands for a twisted or incommensurate stack, on which the spacing and binding depend. The sheets' mixing of states and screening of each other are left out, as are excitons, and an alloy is one ordered cell. All is in VASP, without spin polarisation.", "check_against_measurements": {"summary": "No barrier for electrons was scored against a measurement in this family. Five between dichalcogenides of Mo, W or Pt were missed by 0.07 eV on average (Baranowski 2017, Li 2021, Catanzaro 2023, Zhao 2024, Zhang 2025). The one that was found for another sheet, from MoS₂ into BN, is converted from two measurements for holes that disagree (Xing 2020, Huberich 2026), and the calculation is 1.3 eV under their mean. The barrier for holes failed its check, mostly through doubtful measurements that it missed by up to 2.8 eV, as from WSe₂ into SnS₂ (Zribi 2019). It was 0.4 to 0.5 eV too small into BN from three dichalcogenides (Ulstrup 2019, Sushko 2020, Magorrian 2022), and 0.4 too large from MoSe₂ into PbI₂ (Xiao 2020). From WS₂ into GaS it is 0.97 eV, against 0.58 for stoichiometric GaS and 0.92 for a sulphur-poor film (Lu 2021). The least change below is a guess from those misses. No binding energy was checked.", "properties": {"barrier for electrons": {"bar": "unchecked", "least_change_taken_as_resolved": "0.6 eV"}}, "failed": {"barrier for holes": "an error in a change of 1.12 eV, against a bar of 0.35 and 1.07 for predicting no change, mostly through three doubtful measurements among nine"}}, "caution": "Some of these results are doubtful; see the notes after them.", "first": {"name": "GeSe", "formula": "GeSe", "structure_type": "puckered, like black phosphorus", "edges_against_the_facing_vacuum_eV": {"r2SCAN": {"valence": -4.908, "conduction": -3.314}, "HSE06": {"valence": -5.065, "conduction": -3.193}, "HSE06_with_spin_orbit_shift": {"valence": -5.048, "conduction": -3.229}}, "edges_in_this_cell's_zone": ["0.55 Å⁻¹ from Γ", "0.65 Å⁻¹ from Γ"], "gap_eV": 1.819, "least_direct_gap_eV": 2.076, "vacuum_rise_from_far_to_facing_side_eV": -0.0, "before_relaxing": {"symbols": ["Ge", "Se", "Ge", "Se"], "cell": [[3.96, 0.0, 0.0], [0.0, 4.368, 0.0], [0.0, 0.0, 16.544]], "positions": [[0.0, 0.17472, 9.544], [1.98, 2.00928, 9.544], [1.98, 2.35872, 7.0], [0.0, -0.17472, 7.0]]}, "relaxed": {"symbols": ["Ge", "Se", "Ge", "Se"], "cell": [[3.786147, 0.0, 0.0], [0.0, 4.580577, 0.0], [0.0, 0.0, 16.58345]], "positions": [[0.0, 0.279277, 9.58345], [1.893074, 2.011011, 9.462981], [1.893074, 2.569566, 7.0], [0.0, 4.3013, 7.120468]]}}, "second": {"name": "MoSi2N4", "formula": "MoSi2N4", "structure_type": "seven planes, like MoSi₂N₄", "edges_against_the_facing_vacuum_eV": {"r2SCAN": {"valence": -5.444, "conduction": -3.516}, "HSE06": {"valence": -5.892, "conduction": -3.493}, "HSE06_with_spin_orbit_shift": {"valence": -5.893, "conduction": -3.497}}, "edges_in_this_cell's_zone": ["Γ", "K"], "gap_eV": 2.396, "least_direct_gap_eV": 2.538, "vacuum_rise_from_far_to_facing_side_eV": -0.0, "before_relaxing": {"symbols": ["N", "Si", "N", "Mo", "N", "Si", "N"], "cell": [[2.9484, 0.0, 0.0], [-1.4742, 2.553389, 0.0], [0.0, 0.0, 21.283563]], "positions": [[1.4742, 0.85113, 7.0], [0.0, 1.70226, 7.643982], [0.0, 1.70226, 9.463982], [0.0, 0.0, 10.641782], [0.0, 1.70226, 11.819581], [0.0, 1.70226, 13.639581], [1.4742, 0.85113, 14.283563]]}, "relaxed": {"symbols": ["N", "Si", "N", "Mo", "N", "Si", "N"], "cell": [[2.891217, 0.0, 0.0], [-1.445609, 2.503867, 0.0], [0.0, 0.0, 20.957404]], "positions": [[1.445609, 0.834622, 7.0], [0.0, 1.669245, 7.495911], [0.0, 1.669245, 9.231317], [0.0, -0.0, 10.478702], [0.0, 1.669245, 11.726088], [0.0, 1.669245, 13.461494], [1.445609, 0.834622, 13.957404]]}}, "alignment": "type II, with electrons in MoSi₂N₄ and holes in GeSe, 1.35 eV apart", "barriers_from_first_into_second_eV": {"electron": -0.469, "hole": 1.046}, "stack": {"principal_strains": [[0.0152, -0.0137], [0.0143, -0.0146]], "spacing_A": 3.322, "rigid_binding_meV_per_A2": 18.92, "rise_of_second_sheet_by_the_dipole_eV": -0.2, "before_relaxing": {"symbols": ["Ge", "Se", "Ge", "Se", "Ge", "Se", "Ge", "Se", "Ge", "Se", "Ge", "Se", "Ge", "Se", "Ge", "Se", "Ge", "Se", "Ge", "Se", "N", "Si", "N", "Mo", "N", "Si", "N", "N", "Si", "N", "Mo", "N", "Si", "N", "N", "Si", "N", "Mo", "N", "Si", "N", "N", "Si", "N", "Mo", "N", "Si", "N", "N", "Si", "N", "Mo", "N", "Si", "N", "N", "Si", "N", "Mo", "N", "Si", "N", "N", "Si", "N", "Mo", "N", "Si", "N", "N", "Si", "N", "Mo", "N", "Si", "N", "N", "Si", "N", "Mo", "N", "Si", "N", "N", "Si", "N", "Mo", "N", "Si", "N", "N", "Si", "N", "Mo", "N", "Si", "N", "N", "Si", "N", "Mo", "N", "Si", "N"], "cell": [[5.863153, 0.0, 0.0], [0.088805, 14.80915, 0.0], [0.0, 0.0, 27.095854]], "positions": [[3.802338, 11.666738, 9.58345], [3.944087, 9.066072, 9.462981], [4.370892, 8.704907, 7.0], [1.012511, 9.066072, 7.120468], [1.439316, 8.704908, 9.58345], [1.581065, 6.104242, 9.462981], [2.00787, 5.743077, 7.0], [4.512642, 6.104242, 7.120468], [4.939447, 5.743078, 9.58345], [5.081196, 3.142412, 9.462981], [5.508001, 2.781247, 7.0], [2.14962, 3.142412, 7.120468], [2.576425, 2.781248, 9.58345], [2.718173, 0.180582, 9.462981], [3.233784, 14.628567, 7.0], [5.649751, 0.180582, 7.120468], [0.302207, 14.628568, 9.58345], [0.443956, 12.027902, 9.462981], [0.870762, 11.666737, 7.0], [3.375533, 12.027902, 7.120468], [3.261311, 3.460923, 20.095854], [3.251443, 1.815461, 19.599943], [3.251443, 1.815461, 17.864537], [4.722166, 2.638192, 16.617152], [3.251443, 1.815461, 15.369766], [3.251443, 1.815461, 13.63436], [3.261311, 3.460923, 13.13845], [1.780722, 0.992731, 20.095854], [1.859659, 14.156419, 19.599943], [1.859659, 14.156419, 17.864537], [3.241576, 0.17, 16.617152], [1.859659, 14.156419, 15.369766], [1.859659, 14.156419, 13.63436], [1.780722, 0.992731, 13.13845], [3.290912, 8.397306, 20.095854], [3.281045, 6.751845, 19.599943], [3.281045, 6.751845, 17.864537], [4.751767, 7.574575, 16.617152], [3.281045, 6.751845, 15.369766], [3.281045, 6.751845, 13.63436], [3.290912, 8.397306, 13.13845], [1.810323, 5.929115, 20.095854], [1.800456, 4.283653, 19.599943], [1.800456, 4.283653, 17.864537], [3.271178, 5.106383, 16.617152], [1.800456, 4.283653, 15.369766], [1.800456, 4.283653, 13.63436], [1.810323, 5.929115, 13.13845], [0.329734, 3.460923, 20.095854], [0.319867, 1.815461, 19.599943], [0.319867, 1.815461, 17.864537], [1.790589, 2.638192, 16.617152], [0.319867, 1.815461, 15.369766], [0.319867, 1.815461, 13.63436], [0.329734, 3.460923, 13.13845], [4.712298, 0.992731, 20.095854], [4.791236, 14.156419, 19.599943], [4.791236, 14.156419, 17.864537], [0.31, 0.17, 16.617152], [4.791236, 14.156419, 15.369766], [4.791236, 14.156419, 13.63436], [4.712298, 0.992731, 13.13845], [3.320514, 13.33369, 20.095854], [3.310646, 11.688228, 19.599943], [3.310646, 11.688228, 17.864537], [4.781369, 12.510958, 16.617152], [3.310646, 11.688228, 15.369766], [3.310646, 11.688228, 13.63436], [3.320514, 13.33369, 13.13845], [1.839925, 10.865498, 20.095854], [1.830057, 9.220036, 19.599943], [1.830057, 9.220036, 17.864537], [3.30078, 10.042767, 16.617152], [1.830057, 9.220036, 15.369766], [1.830057, 9.220036, 13.63436], [1.839925, 10.865498, 13.13845], [0.359336, 8.397306, 20.095854], [0.349468, 6.751845, 19.599943], [0.349468, 6.751845, 17.864537], [1.820191, 7.574575, 16.617152], [0.349468, 6.751845, 15.369766], [0.349468, 6.751845, 13.63436], [0.359336, 8.397306, 13.13845], [4.7419, 5.929115, 20.095854], [4.732032, 4.283653, 19.599943], [4.732032, 4.283653, 17.864537], [0.339602, 5.106383, 16.617152], [4.732032, 4.283653, 15.369766], [4.732032, 4.283653, 13.63436], [4.7419, 5.929115, 13.13845], [0.388938, 13.33369, 20.095854], [0.37907, 11.688228, 19.599943], [0.37907, 11.688228, 17.864537], [1.849792, 12.510958, 16.617152], [0.37907, 11.688228, 15.369766], [0.37907, 11.688228, 13.63436], [0.388938, 13.33369, 13.13845], [4.771502, 10.865498, 20.095854], [4.761634, 9.220036, 19.599943], [4.761634, 9.220036, 17.864537], [0.369203, 10.042767, 16.617152], [4.761634, 9.220036, 15.369766], [4.761634, 9.220036, 13.63436], [4.771502, 10.865498, 13.13845]]}, "relaxed": {"symbols": ["Ge", "Se", "Ge", "Se", "Ge", "Se", "Ge", "Se", "Ge", "Se", "Ge", "Se", "Ge", "Se", "Ge", "Se", "Ge", "Se", "Ge", "Se", "N", "Si", "N", "Mo", "N", "Si", "N", "N", "Si", "N", "Mo", "N", "Si", "N", "N", "Si", "N", "Mo", "N", "Si", "N", "N", "Si", "N", "Mo", "N", "Si", "N", "N", "Si", "N", "Mo", "N", "Si", "N", "N", "Si", "N", "Mo", "N", "Si", "N", "N", "Si", "N", "Mo", "N", "Si", "N", "N", "Si", "N", "Mo", "N", "Si", "N", "N", "Si", "N", "Mo", "N", "Si", "N", "N", "Si", "N", "Mo", "N", "Si", "N", "N", "Si", "N", "Mo", "N", "Si", "N", "N", "Si", "N", "Mo", "N", "Si", "N"], "cell": [[5.863153, 0.0, 0.0], [0.088805, 14.80915, 0.0], [0.0, 0.0, 26.856045]], "positions": [[3.788434, 11.654194, 9.585063], [3.969125, 9.079361, 9.46146], [4.357882, 8.6944, 7.002141], [1.027877, 9.082547, 7.119773], [1.427632, 8.700144, 9.579524], [1.597992, 6.117901, 9.460142], [1.992488, 5.734152, 7.0], [4.524888, 6.12044, 7.109868], [4.917514, 5.738758, 9.571872], [5.090794, 3.15325, 9.468197], [5.493152, 2.771079, 7.003584], [2.160038, 3.158016, 7.119103], [2.557145, 2.772796, 9.580193], [2.736358, 0.191833, 9.465575], [3.219804, 14.617824, 7.004421], [5.66295, 0.196042, 7.122132], [0.286751, 14.619158, 9.583227], [0.458596, 12.040938, 9.46669], [0.856461, 11.655279, 7.003763], [3.386906, 12.044321, 7.123465], [3.264209, 3.475375, 19.855965], [3.252861, 1.815251, 19.359915], [3.24924, 1.805468, 17.624346], [4.718973, 2.622207, 16.377396], [3.248377, 1.805936, 15.129076], [3.251623, 1.815462, 13.395175], [3.266861, 3.476527, 12.901505], [1.78494, 1.006839, 19.855634], [1.859997, 14.156061, 19.359449], [1.857358, 14.14645, 17.623886], [3.23844, 0.154353, 16.376618], [1.857481, 14.147711, 15.128452], [1.86179, 14.158151, 13.393874], [1.78298, 1.00946, 12.897976], [3.293902, 8.412723, 19.855817], [3.282, 6.752567, 19.359646], [3.278981, 6.742334, 17.624491], [4.748411, 7.559658, 16.377734], [3.279805, 6.742116, 15.130716], [3.280715, 6.751852, 13.396379], [3.289651, 8.410363, 12.902643], [1.814162, 5.944472, 19.85511], [1.80026, 4.283859, 19.360354], [1.798231, 4.273628, 17.624663], [3.268, 5.090848, 16.378065], [1.799507, 4.273051, 15.129919], [1.801569, 4.283897, 13.395595], [1.813307, 5.944259, 12.911511], [0.332664, 3.475373, 19.856045], [0.32129, 1.815255, 19.359935], [0.317607, 1.805587, 17.624282], [1.787116, 2.622464, 16.377103], [0.317444, 1.805705, 15.127565], [0.318837, 1.817077, 13.391561], [0.33428, 3.478117, 12.904356], [4.716528, 1.006856, 19.855635], [4.791563, 14.156063, 19.35953], [4.788954, 14.146509, 17.623992], [0.306786, 0.154672, 16.376338], [4.789574, 14.14743, 15.128351], [4.791584, 14.158876, 13.393302], [4.7141, 1.00964, 12.899674], [3.323276, 13.347968, 19.855615], [3.311878, 11.688465, 19.359234], [3.308932, 11.67885, 17.623235], [4.77859, 12.495561, 16.374903], [3.309161, 11.678161, 15.126978], [3.310923, 11.689394, 13.391265], [3.32487, 13.349866, 12.90246], [1.84399, 10.880625, 19.855601], [1.830171, 9.220849, 19.360027], [1.827917, 9.210647, 17.62451], [3.297823, 10.027495, 16.376192], [1.827388, 9.209969, 15.130392], [1.828393, 9.220426, 13.396833], [1.845184, 10.878183, 12.898302], [0.362264, 8.412706, 19.855948], [0.350353, 6.75255, 19.359733], [0.347301, 6.742217, 17.624811], [1.817251, 7.55917, 16.37841], [0.34681, 6.742461, 15.133703], [0.350899, 6.751936, 13.401888], [0.361085, 8.409078, 12.903292], [4.745693, 5.944467, 19.855454], [4.731841, 4.283884, 19.360427], [4.729895, 4.273567, 17.624832], [0.336704, 5.090527, 16.378426], [4.729656, 4.273541, 15.131901], [4.734335, 4.28218, 13.399781], [4.747365, 5.942556, 12.909094], [0.391717, 13.347936, 19.85544], [0.380322, 11.688471, 19.359029], [0.377332, 11.678851, 17.62295], [1.846726, 12.495426, 16.374813], [0.377179, 11.678773, 15.12448], [0.381137, 11.688698, 13.387302], [0.393118, 13.351411, 12.899105], [4.77565, 10.88061, 19.855473], [4.761827, 9.220817, 19.359907], [4.759596, 9.210811, 17.624195], [0.365702, 10.027731, 16.375537], [4.759202, 9.210313, 15.126499], [4.759871, 9.219307, 13.389914], [4.775, 10.880041, 12.895024]]}}, "notes_on_the_results": {"warnings": ["One barrier is too near zero for this method to settle the type of alignment."]}, "run_times": ["r²SCAN+rVV10 relaxation of a free sheet in VASP, on 8×8 k-points (4 atoms): 1,366 s on 16 vCPUs (AMD EPYC).", "r²SCAN and HSE06 bands of a free sheet in VASP, on 12×10 k-points (4 atoms): 320 s on 16 vCPUs (AMD EPYC).", "r²SCAN bands of a free sheet with spin–orbit coupling in VASP, on 36×30 k-points (4 atoms): 1,749 s on 16 vCPUs (AMD EPYC).", "r²SCAN+rVV10 relaxation of a free sheet in VASP, on 11×11 k-points (7 atoms): 274 s on 16 vCPUs (AMD EPYC).", "r²SCAN and HSE06 bands of a free sheet in VASP, on 18×18 k-points (7 atoms): 652 s on 16 vCPUs (AMD EPYC).", "r²SCAN bands of a free sheet with spin–orbit coupling in VASP, on 36×36 k-points (7 atoms): 865 s on 16 vCPUs (AMD EPYC).", "r²SCAN+rVV10 search for the stack's spacing in VASP, on 4×2 k-points (104 atoms): 4,284 s on 16 vCPUs (AMD EPYC).", "r²SCAN+rVV10 relaxation of the stack in VASP, on 4×2 k-points (104 atoms): 2,654 s on 16 vCPUs (AMD EPYC).", "r²SCAN+rVV10 energy and dipole of the stack in VASP, on 4×2 k-points (104 atoms): 3,414 s on 16 vCPUs (AMD EPYC).", "r²SCAN+rVV10 energy and dipole of the stack's lower sheet in VASP, on 4×2 k-points (20 atoms): 378 s on 16 vCPUs (AMD EPYC).", "r²SCAN+rVV10 energy and dipole of the stack's upper sheet in VASP, on 4×2 k-points (84 atoms): 1,448 s on 16 vCPUs (AMD EPYC)."]}